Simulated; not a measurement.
{"formula": "MoIr", "space_group": "P4/mmm", "property": "Bader charges", "method": {"name": "r²SCAN, with Bader's analysis of the density", "program": "our DFT code", "known_error": "In our tests on over 100 crystals, our DFT code's and VASP's mean charges of an element differed by 0.01 e in the median, and by about 0.3 e at most, in perchlorates, where our DFT code's match a calculation with all the electrons."}, "notes": ["A Bader charge is not an oxidation state: in a salt it's usually smaller, and in an alloy it also counts how the atoms share the space.", "Our own script averages the atoms' charges, and gives any maximum of the density on a bond between two like atoms of a non-metal or metalloid to those atoms.", "Electrons between the atoms, as in an electride, count as an atom's unless the density has a maximum there.", "The values leave out spin–orbit coupling."], "values": {"mean_charges_e": {"Mo": 0.87, "Ir": -0.87}, "mean_basin_volumes_Å3": {"Mo": 12.6, "Ir": 16.9}}, "structure": {"cell": {"a": 2.751, "c": 3.897}, "sites": [["Mo", "1a", 0, 0, 0], ["Ir", "1d", 0.5, 0.5, 0.5]], "relaxed_in": "r²SCAN", "starting_structure": "a calculated one from the Alexandria database"}, "ground_state": {"method": "r²SCAN", "program": "our DFT code", "energy_above_hull_meV_per_atom": 22, "magnetic_order": "none"}, "notes_on_the_results": {"notes": ["The remaining notes are on the crystal's structure and ground state.", "The crystal lies 22 meV per atom above another structure of this formula, a measured one (COD 1523679) in space group Pmma."]}, "run_times": {"this_property": ["Our DFT code, r²SCAN single point with Bader charges (2 atoms, 6,936 k-points): 5 s on 4 vCPUs (AMD EPYC)."]}}